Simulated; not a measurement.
{"formula": "AgZnNi2F8", "space_group": "C2/m", "property": "electric field gradients and quadrupole couplings", "method": {"name": "r²SCAN+U (U = 2.4 eV on Ni)", "program": "our DFT code", "known_error": "In our tests on 74 crystals, none a known magnet or with a U, 83 quadrupole couplings lay typically 10% from the measured ones, but small ones can be far off, and in four salts with nearly degenerate d orbitals Fe's Mössbauer splittings were mostly 1.6 to 3 times too large."}, "notes": ["The gradients are for atoms at rest. Vzz is the tensor's principal value of largest size. A coupling is the size of eQVzz/h, for the isotope's tabulated quadrupole moment Q (Stone, IAEA, INDC(NDS)-0833, 2021). A site's number counts its element's sites in the structure's order.", "The gradient at Ni is less sure than the known error says. In our repeats of gradients over 0.3 × 10²¹ V/m² that passed our other checks, our DFT code's and VASP's sizes differed by over a quarter at 17 of 48 sites of Ni and 12 of 44 of Ir, against 4% of all others.", "The gradients are those of the magnetic state, whose order, uneven filling of the orbitals or slight distortion can give a site a gradient or an asymmetry that the structure's symmetry forbids. Where it makes a site's atoms differ, the largest is given. An NQR line leaves out the hyperfine field of that order, which would split it.", "The remaining notes are on the crystal's structure and ground state.", "r²SCAN+U can choose the wrong magnetic order, or give one to a crystal that really has none."], "caution": "Some of these results are doubtful; see the notes after them.", "values": {"sites": {"Ag": {"Vzz_1e21_V_per_m2": -23.4, "asymmetry": 0.08}, "Zn": {"Vzz_1e21_V_per_m2": -4.09, "asymmetry": 0.83, "Vzz_axis": "towards a neighbouring F", "isotope": "67Zn", "quadrupole_coupling_size_MHz": 12.1, "highest_NQR_line_MHz": 3.28}, "Ni": {"Vzz_1e21_V_per_m2": -3.29, "asymmetry": 0.01, "isotope": "61Ni", "quadrupole_coupling_size_MHz": 12.9, "highest_NQR_line_MHz": 6.44}, "F1": {"Vzz_1e21_V_per_m2": -10.3, "asymmetry": 0.53}, "F2": {"Vzz_1e21_V_per_m2": -9.75, "asymmetry": 0.18}, "F3": {"Vzz_1e21_V_per_m2": -10.4, "asymmetry": 0.68}, "F4": {"Vzz_1e21_V_per_m2": 9.87, "asymmetry": 0.61}}}, "structure": {"cell": {"a": 6.753, "b": 6.711, "c": 6.414, "beta": 92.6}, "sites": [["Ag", "2a", 0, 0, 0], ["Zn", "2c", 0, 0, 0.5], ["Ni", "4i", 0.498, 0, 0.2582], ["F", "4g", 0, 0.3171, 0], ["F", "4h", 0, 0.3054, 0.5], ["F", "4i", 0.2022, 0, 0.2612], ["F", "4i", 0.2131, 0, 0.7174]], "relaxed_in": "r²SCAN+U (U = 2.4 eV on Ni)", "starting_structure": "a calculated one from the Alexandria database"}, "ground_state": {"method": "r²SCAN+U", "program": "our DFT code", "energy_above_hull_meV_per_atom": 36, "magnetic_order": "antiferromagnetic", "kind_of_order_is_decided_in_this_method": false}, "notes_on_the_results": {"notes": ["Where the asymmetry is near 1, Vzz's sign and axis say little.", "The remaining notes are on the crystal's structure and ground state.", "The magnetic order is undecided, since the lowest states are too close to rank with confidence.", "The gap depends on the order: in r²SCAN+U and on the same k-points, another state, with a net moment of 3.0 μB per formula unit, has a gap that is 0.07 eV narrower.", "The crystal has moments on Ag, which has no U, and in our tests on such compounds the gap in r²SCAN+U was typically a third of HSE06's."]}, "run_times": {"this_property": ["Our DFT code, r²SCAN+U single point with electric field gradients (24 atoms, 128 k-points, spin-polarised): 41 s on 16 vCPUs (AMD EPYC)."]}}